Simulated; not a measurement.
{"formula": "AgMgRhF6", "space_group": "P-31c", "property": "relaxed structure and formation energy", "method": {"name": "r²SCAN", "program": "dft", "known_error": "On oxides and halides in our tests, it missed measured formation enthalpies by 0.07 eV per atom and volumes by 1% on average. Its competing phases and elements may have used one too. Put on one zero, their energies agreed within 0.13 meV per atom in nine of ten, but about one magnetic run in fifty ended in another state."}, "notes": ["A learned potential took the relaxation's first steps, and DFT finished it. No distortion of lower symmetry was looked for, except any that an order of spins or orbitals brings, so the crystal may be unstable against one.", "The hull is built from a list of measured and predicted phases of these elements, in the same method. Most of those were relaxed by a learned potential and then loosely by DFT, which in a few left the potential's cell as it was.", "In our tests the cohesive energies of 22 transition metals missed by 0.4 eV per atom on average, and a compound carries its elements' errors in proportion.", "The formation energy is relative to fcc Ag, hcp Mg, fcc Rh and F₂ molecules.", "Our list of phases has no other structure of this formula, so none was compared.", "r²SCAN puts Cu's and Ag's filled d levels too high, so such a compound's gap is typically 1 to 2 eV too narrow, and can close."], "values": {"formation_energy_eV_per_atom": -2.327, "energy_above_hull_meV_per_atom": 30, "cohesive_energy_eV_per_atom": 4.03, "band_gap_eV": 2.23, "gap_is_direct": false, "least_direct_gap_eV": 2.32, "density_g_per_cm3": 4.65, "volume_Å3_per_atom": 13.85, "magnetic_order": "none", "dimensions_of_bonding": 3, "is_polar": false, "nearest_neighbours_Å": {"Rh–F": 1.99, "Mg–F": 2.0, "Ag–F": 2.44}, "neighbours": {"Ag": "6 F at 2.44 Å [AgF₆ octahedron, angles 84 to 96°]", "Mg": "6 F at 2.00 Å [MgF₆ octahedron, angles 81 to 94°]", "Rh": "6 F at 1.99 Å [RhF₆ octahedron, angles 81 to 94°]", "F": "1 Rh at 1.99 Å, 1 Mg at 2.00 Å and 1 Ag at 2.44 Å"}, "shortest_distances_of_other_pairs_Å": {"Mg–Rh": 3.03, "Ag–Mg": 4.0, "Ag–Rh": 4.0}, "lowest_mixture_of_other_formulas": [{"formula": "Ag3RhF6", "space_group": "P2_1/c", "share_of_atoms": 0.37, "formation_energy_eV_per_atom": -1.463, "structure_is_by_analogy": true}, {"formula": "MgF2", "space_group": "P4_2/mnm", "share_of_atoms": 0.333, "formation_energy_eV_per_atom": -3.835, "structure_is_from": "the Materials Project"}, {"formula": "RhF3", "space_group": "R-3c", "share_of_atoms": 0.296, "formation_energy_eV_per_atom": -1.811, "structure_is_from": "the Materials Project"}], "energy_above_that_mixture_meV_per_atom": 30}, "structure": {"cell": {"a": 5.255, "c": 10.422}, "sites": [["Ag", "2b", 0, 0, 0], ["Mg", "2c", "1/3", "2/3", 0.25], ["Rh", "2d", "2/3", "1/3", 0.25], ["F", "12i", 0.0013, 0.3598, 0.648]], "relaxed_in": "r²SCAN", "before_relaxation": {"source": "a calculated one from the Alexandria database", "space_group": "P-31c", "cell": {"a": 5.352, "c": 10.519}, "sites": [["Ag", "2b", 0, 0, 0], ["Mg", "2c", "1/3", "2/3", 0.25], ["Rh", "2d", "2/3", "1/3", 0.25], ["F", "12i", 0.0008, 0.3613, 0.6472]]}}, "notes_on_the_results": {"notes": ["Through its 6 F, Ag shares corners with 6 Mg and 6 Rh. Through its 6 F, Mg shares edges with 3 Rh, and corners with 6 Ag. Through its 6 F, Rh shares edges with 3 Mg, and corners with 6 Ag.", "No moments survive from a start with parallel spins.", "The band gap is indirect, from Γ to a point near k = (0.46, −0.21, 0.33). The least direct gap lies at a point near k = (0.22, 0.22, 0.49). Here k is in the reciprocal axes of the conventional cell."]}, "run_times": {"relaxation_and_ground_state": ["The learned potential PET-MAD, first guess at the structure, which DFT may not use (18 atoms): 24 s on 4 vCPUs (Intel Xeon).", "r²SCAN single point, 2 runs (18 atoms): 16 s (196 k-points) and 17 s (48 k-points, spin-polarised) on 4 vCPUs (AMD EPYC).", "r²SCAN relaxation (18 atoms, 48 k-points, 5 steps): 17 s on 4 vCPUs (AMD EPYC).", "r²SCAN single point with band energies, 3 runs (18 atoms, 48 k-points): from 8 s (bands at 12 k-points) to 15 s (bands at 36 k-points) on 4 vCPUs (AMD EPYC), summing to 37 s.", "Together these used 7.4 vCPU-minutes."]}}